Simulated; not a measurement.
{"material": "amorphous Ba₀.₈Ti₀.₂O₁.₂ on GaN", "family": "amorphous insulators on GaN and silicon carbide", "design": {"channel": "GaN", "host": "Ba", "guest": "Ti", "share": 0.2, "nitrogen": 0}, "what": "one cell of amorphous Ba₀.₈Ti₀.₂O₁.₂", "formula": "Ba32Ti8O48", "method": "Quenched from the melt with the learned potential PET-MAD, which also gave the vibrations, and relaxed with its cell in r²SCAN (our DFT code). The gap with vibrations is from one snapshot, so its difference from the gap at rest is noisy. A gap is at Γ. It passes over one filled level for every 20 anions, and up to as many empty ones that are spread over fewer than ten atoms. The optical permittivity is from r²SCAN in VASP.", "check_against_measurements": {"summary": "Barriers for holes were compared with 18 photoemission values from three groups, mostly of simple oxides on GaN. A change of insulator within one group's values was 0.63 eV off, against 1.03 eV for predicting no change, but among the metal oxides alone it was hardly better than predicting no change. Barriers for electrons failed the same check (1.6 eV off, no better than no change), and oxynitrides, the interface's own dipole and the other properties are unchecked.", "properties": {"barrier for holes": {"bar": "missed, with an error in a change of 0.63 eV, where 0.5 was allowed and predicting no change gives 1.03", "least_change_taken_as_resolved": "0.65 eV"}}, "failed": {"barrier for electrons": "an error in a change of 1.63 eV, against a bar of 0.50 and 1.60 for predicting no change"}}, "known_limit": "Against 12 measured cases on GaN and SiC, ten of this method's conduction edges were within about 0.8 eV, as often high as low. MgO's was about 3 eV too low, and that of an oxide of Al and Ti 1.5 eV too high. So a change in the barrier for electrons between insulators was no better than predicting none.", "caveats": ["By our own rule, a cell is partly crystallised if its cations' strongest Bragg peak is over half a perfect crystal's. Glassy ones have 0.15 to 0.4 of it, and some lie between.", "The hybrid's gaps of these glasses can miss those of real films by about 2 eV either way. Silica's is 9.9 eV against a measured 8.9 (Afanas'ev and Stesmans, 2000), and MgO's barriers on GaN are 2.3 eV for holes and 0.1 for electrons, against a measured 1.2 and 2.8 (Supardan and colleagues, 2019)."], "quench_ps": 13.8, "partly_crystallised": false, "density_g_cm3": 5.002, "optical_permittivity_zz": 3.557, "gap_ev": {"r2scan": 3.026, "hse06": 3.921, "dielectric_dependent_pbe0": 4.903, "dielectric_dependent_pbe0_with_vibrations": 4.793}, "cations": {"Ba": {"anions_around": 5.375, "median_bond_angstrom": 2.711}, "Ti": {"anions_around": 4.125, "median_bond_angstrom": 1.822}}, "largest_force_left_ev_angstrom": 0.04, "structure_from_learned_potential": {"lattice_angstrom": [[12.326, 0.0, 0.0], [0.0, 12.326, 0.0], [0.0, 0.0, 12.326]], "sites_fractional": [["Ba", 0.074, 0.1566, 0.1018], ["O", 0.4441, 0.1613, 0.1035], ["O", 0.8221, 0.1567, 0.4962], ["Ba", 0.1469, 0.4362, 0.9364], ["O", 0.404, 0.3667, 0.2521], ["Ti", 0.8746, 0.0393, 0.5688], ["Ba", 0.6482, 0.4802, 0.969], ["O", 0.6729, 0.2755, 0.8901], ["Ba", 0.5735, 0.8541, 0.1567], ["O", 0.7104, 0.9976, 0.209], ["O", 0.6028, 0.1207, 0.6036], ["O", 0.8346, 0.926, 0.4847], ["Ba", 0.6614, 0.0598, 0.8194], ["Ba", 0.5173, 0.3, 0.7619], ["O", 0.2531, 0.3078, 0.0737], ["O", 0.4297, 0.9688, 0.2615], ["O", 0.5419, 0.503, 0.7883], ["Ba", 0.9067, 0.4493, 0.1694], ["Ba", 0.2005, 0.8211, 0.965], ["O", 0.3091, 0.0789, 0.538], ["O", 0.6382, 0.2133, 0.3913], ["Ba", 0.001, 0.0257, 0.829], ["Ba", 0.1181, 0.8499, 0.6307], ["O", 0.0039, 0.843, 0.9294], ["Ti", 0.5376, 0.7181, 0.4721], ["O", 0.6797, 0.8874, 0.9672], ["O", 0.8089, 0.4321, 0.4076], ["Ba", 0.4206, 0.9667, 0.6644], ["O", 0.8813, 0.1133, 0.9835], ["O", 0.5539, 0.8149, 0.783], ["O", 0.0298, 0.5298, 0.5001], ["Ba", 0.7378, 0.8071, 0.646], ["O", 0.6615, 0.6446, 0.5119], ["O", 0.9275, 0.7119, 0.6113], ["Ba", 0.3718, 0.5885, 0.0896], ["O", 0.128, 0.5162, 0.1318], ["O", 0.1423, 0.6336, 0.6802], ["Ba", 0.1867, 0.3709, 0.2869], ["O", 0.5693, 0.3469, 0.5519], ["Ba", 0.863, 0.9346, 0.0726], ["O", 0.4081, 0.6735, 0.5303], ["O", 0.4651, 0.3964, 0.0299], ["O", 0.2103, 0.5934, 0.3307], ["Ba", 0.8351, 0.1732, 0.2876], ["Ba", 0.9372, 0.3416, 0.5272], ["O", 0.9798, 0.663, 0.2463], ["O", 0.2083, 0.7423, 0.1628], ["O", 0.1096, 0.2303, 0.8511], ["Ba", 0.6979, 0.4984, 0.6567], ["Ti", 0.6715, 0.2345, 0.5439], ["O", 0.2761, 0.1552, 0.2664], ["Ba", 0.6158, 0.4132, 0.3324], ["Ti", 0.3924, 0.3076, 0.1184], ["Ba", 0.6601, 0.1906, 0.074], ["O", 0.4604, 0.1058, 0.8088], ["Ba", 0.1819, 0.1882, 0.6559], ["O", 0.0068, 0.2841, 0.2449], ["Ti", 0.3538, 0.0655, 0.182], ["O", 0.9237, 0.4623, 0.9666], ["O", 0.5261, 0.7278, 0.3247], ["Ba", 0.8527, 0.6193, 0.4135], ["Ba", 0.6271, 0.0025, 0.4], ["Ti", 0.6281, 0.7668, 0.8997], ["O", 0.1463, 0.8736, 0.4332], ["Ba", 0.9721, 0.8595, 0.3359], ["O", 0.2758, 0.6151, 0.9252], ["Ba", 0.8798, 0.3014, 0.8469], ["Ba", 0.3109, 0.7964, 0.3446], ["Ti", 0.0099, 0.5904, 0.6308], ["O", 0.2151, 0.9641, 0.7853], ["Ba", 0.4082, 0.2249, 0.4407], ["O", 0.9344, 0.4906, 0.7098], ["O", 0.736, 0.6784, 0.8467], ["O", 0.2242, 0.3222, 0.502], ["O", 0.5423, 0.6934, 0.9976], ["O", 0.5615, 0.8522, 0.5271], ["Ba", 0.1432, 0.0765, 0.4018], ["O", 0.8267, 0.0017, 0.7031], ["O", 0.7647, 0.3005, 0.6472], ["O", 0.2653, 0.0042, 0.0833], ["Ba", 0.2952, 0.1203, 0.9127], ["Ba", 0.9333, 0.6494, 0.8802], ["Ba", 0.2499, 0.5289, 0.5218], ["O", 0.9896, 0.0259, 0.2363], ["Ti", 0.1245, 0.6339, 0.2172], ["O", 0.0208, 0.0595, 0.5889], ["O", 0.7174, 0.3585, 0.1593], ["Ba", 0.4101, 0.646, 0.771]]}, "structure_after_r2scan": {"lattice_angstrom": [[11.829, 0.058, -0.285], [0.058, 12.295, -0.013], [-0.285, -0.013, 12.664]], "sites_fractional": [["Ba", 0.0711, 0.1507, 0.1018], ["O", 0.455, 0.1662, 0.1127], ["O", 0.8302, 0.1195, 0.4697], ["Ba", 0.1776, 0.4331, 0.9333], ["O", 0.4114, 0.4053, 0.2078], ["Ti", 0.8824, 0.0257, 0.5724], ["Ba", 0.6406, 0.501, 0.9647], ["O", 0.6626, 0.2807, 0.851], ["Ba", 0.5699, 0.8528, 0.1719], ["O", 0.7365, 0.9517, 0.2408], ["O", 0.6078, 0.1161, 0.5862], ["O", 0.8716, 0.8892, 0.5188], ["Ba", 0.6436, 0.0779, 0.7853], ["Ba", 0.4817, 0.3335, 0.7627], ["O", 0.2477, 0.2915, 0.0779], ["O", 0.4386, 0.9797, 0.2757], ["O", 0.5533, 0.5289, 0.778], ["Ba", 0.8924, 0.4455, 0.1694], ["Ba", 0.2113, 0.8254, 0.9751], ["O", 0.2991, 0.0584, 0.523], ["O", 0.6399, 0.2248, 0.3917], ["Ba", 0.0089, 0.0267, 0.828], ["Ba", 0.0995, 0.8404, 0.6193], ["O", 0.0102, 0.8557, 0.9465], ["Ti", 0.5445, 0.7129, 0.4748], ["O", 0.6346, 0.9379, 0.9809], ["O", 0.8257, 0.45, 0.3704], ["Ba", 0.4029, 0.9512, 0.6587], ["O", 0.8734, 0.129, 0.9827], ["O", 0.5475, 0.8335, 0.7858], ["O", 0.0228, 0.5071, 0.5479], ["Ba", 0.7425, 0.7989, 0.6708], ["O", 0.6752, 0.6386, 0.5186], ["O", 0.935, 0.6794, 0.6824], ["Ba", 0.3762, 0.5989, 0.101], ["O", 0.1157, 0.5156, 0.1226], ["O", 0.1802, 0.6324, 0.6746], ["Ba", 0.1959, 0.3657, 0.2742], ["O", 0.5691, 0.3453, 0.5622], ["Ba", 0.8513, 0.9355, 0.0513], ["O", 0.4091, 0.6722, 0.524], ["O", 0.4357, 0.3763, 0.9782], ["O", 0.1814, 0.5806, 0.3334], ["Ba", 0.8173, 0.1599, 0.2686], ["Ba", 0.9567, 0.3235, 0.4742], ["O", 0.9635, 0.6649, 0.2339], ["O", 0.2134, 0.7326, 0.1693], ["O", 0.1207, 0.2121, 0.8528], ["Ba", 0.7046, 0.4867, 0.6529], ["Ti", 0.6745, 0.2368, 0.5367], ["O", 0.2759, 0.157, 0.2751], ["Ba", 0.6164, 0.4185, 0.3215], ["Ti", 0.3965, 0.3112, 0.0979], ["Ba", 0.6635, 0.1995, 0.0312], ["O", 0.4214, 0.1337, 0.7606], ["Ba", 0.2003, 0.1824, 0.6584], ["O", 0.0017, 0.2764, 0.258], ["Ti", 0.3601, 0.0748, 0.1911], ["O", 0.8485, 0.472, 0.9612], ["O", 0.5269, 0.7234, 0.331], ["Ba", 0.8819, 0.6236, 0.4358], ["Ba", 0.629, 0.9951, 0.4121], ["Ti", 0.6135, 0.8071, 0.9151], ["O", 0.1243, 0.8625, 0.4278], ["Ba", 0.9337, 0.8638, 0.3161], ["O", 0.2765, 0.6194, 0.9322], ["Ba", 0.8876, 0.309, 0.8426], ["Ba", 0.3024, 0.8037, 0.3509], ["Ti", 0.0408, 0.5709, 0.677], ["O", 0.2203, 0.9473, 0.7873], ["Ba", 0.4064, 0.2071, 0.451], ["O", 0.0225, 0.4804, 0.7866], ["O", 0.7509, 0.7491, 0.8919], ["O", 0.2222, 0.3127, 0.4934], ["O", 0.5348, 0.7154, 0.001], ["O", 0.5672, 0.8467, 0.5325], ["Ba", 0.1251, 0.0707, 0.3975], ["O", 0.8236, 0.0051, 0.7024], ["O", 0.7972, 0.2985, 0.6116], ["O", 0.2708, 0.0068, 0.094], ["Ba", 0.3039, 0.1095, 0.9138], ["Ba", 0.9402, 0.6519, 0.9107], ["Ba", 0.2531, 0.5223, 0.5145], ["O", 0.9858, 0.0232, 0.2231], ["Ti", 0.1125, 0.6308, 0.2123], ["O", 0.0304, 0.0565, 0.6019], ["O", 0.6972, 0.3519, 0.1506], ["Ba", 0.3964, 0.6632, 0.7739]]}, "run_times": ["r²SCAN and HSE06 on the channel's crystal in our DFT code (4 atoms): 11 s on 16 vCPUs (Intel Xeon).", "melt, quench and vibrations of the glass with PET-MAD, 6 runs (88 atoms): 567 to 1,671 s each on 4 vCPUs (AMD EPYC, Intel Xeon).", "r²SCAN relaxation of the glass in our DFT code, 6 runs (88 atoms): 471 to 1,022 s each on 16 vCPUs (Intel Xeon).", "levels of the glass in our DFT code, once with HSE06 and twice with dielectric-dependent PBE0, 6 runs (88 atoms): 453 to 738 s each on 16 vCPUs (Intel Xeon).", "melt and quench of the insulator on the channel with PET-MAD, 10 runs (276 atoms): 852 to 2,366 s each on 16 vCPUs (AMD EPYC).", "r²SCAN relaxation of the stack in our DFT code, 10 runs (366 atoms): 873 to 1,919 s each on 16 vCPUs (Intel Xeon)."]}